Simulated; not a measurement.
{"formula": "Sr2(CN2)Cl2", "space_group": "C2/m", "property": "spin–orbit splittings at the band edges", "method": {"name": "r²SCAN with spin–orbit coupling", "program": "dft", "known_error": "In our tests on 11 semiconductors with no atom heavier than tellurium, r²SCAN's split-off energies were typically 5% under the measured ones (in Carrier and Wei, arXiv:cond-mat/0403409), while its gaps are usually too narrow, and its spin splittings have had only one test against measurement (Sakano et al., arXiv:1205.3005)."}, "notes": ["The bands, and so the gap, were made self-consistent with spin–orbit coupling, with no atom moved.", "The crystal has an inversion, which with time reversal keeps every level twofold, so no band's spins are split.", "Coordinates of k are in the reciprocal axes of the conventional cell.", "The remaining notes are on the crystal's structure and ground state.", "The gap in r²SCAN is typically 20 to 30% too narrow, by our tests."], "values": {"r²SCAN_gap_without_the_coupling_eV": 4.76, "r²SCAN_gap_with_the_coupling_eV": 4.76, "valence_top_at": "near k = (0.96, 0, 0.12)", "conduction_bottom_at": "Γ", "valence_spin_splitting_meV": 0, "valence_spin_splitting_coefficient_α_eV_Å": 0, "conduction_spin_splitting_meV": 0, "conduction_spin_splitting_coefficient_α_eV_Å": 0}, "structure": {"cell": {"a": 9.655, "b": 4.267, "c": 7.275, "beta": 97.98}, "sites": [["Sr", "4i", 0.3179, 0, 0.2284], ["C", "2a", 0, 0, 0], ["N", "4i", 0.1151, 0, 0.946], ["Cl", "4i", 0.37, 0, 0.6488]], "relaxed_in": "r²SCAN", "starting_structure": "a measured one from the Crystallography Open Database"}, "ground_state": {"method": "r²SCAN", "program": "dft", "energy_above_hull_meV_per_atom": 0, "magnetic_order": "none"}, "notes_on_the_results": {"notes": ["Without the coupling, neither edge is a threefold level that lies clear of the other bands, so no split-off energy is given."]}, "run_times": {"this_property": ["r²SCAN+SOC single point with band energies (7 atoms, 72 k-points, with a search for the band edges over many further k-points): 9 s on 16 vCPUs (AMD EPYC)."]}}